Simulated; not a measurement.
{"fragment": "MoH2Cp2", "formula": "MoC10H12", "covered_by": "I*, 8 in the cell, or 4.8 a nm²", "abbreviations": {"Cp": "cyclopentadienyl, C5H5"}, "face": "tetragonal MoSi₂(112)", "about": "Part of a network of reactions for the thermal atomic layer deposition of MoSi2 on itself. The slab was cut from the crystal at rev-vdW-DF2's lattice (a = 3.215, c = 7.867 Å), and is 8.3 Å thick, with its lowest 57% of atoms held and Si outermost. In rev-vdW-DF2 it had the lowest surface energy of 19 endings of 9 low-index faces that aren't polar, each in its smallest cell, at chemical potentials midway between those of the film's equilibria with its two neighbouring solids. In rev-vdW-DF2's tests of this slab with Cl, CO and an adatom, a finer k-mesh than the energies' moved an energy of adsorption by up to 0.02 eV (1.8%), a wider cell (where the site was the same) by 0.03 eV (2.3%), and more held layers by 0.09 eV (7.4%), where the percentages are of those energies' mean size. Its outer atoms shift off their symmetric places, in patterns that lie within 0.02 eV a cell of one another. The film is taken to be this form of the crystal, though it may grow in another, or be amorphous.", "method": "Plane-wave PAW DFT in our DFT code. rev-vdW-DF2 made the structures and vibrations, from starts that learned potentials proposed, and r²SCAN+rVV10, optB88-vdW and RPBE are single points on those structures. optB88-vdW is close kin to rev-vdW-DF2, so their agreement shows little. RPBE has no dispersion, so it binds large fragments too weakly, to the slab and to each other. A star marks what is adsorbed. Energies are electronic, with no zero-point energy unless they say so. PET-MAD ran with D3 dispersion. The slab is Mo32Si80, with its lowest 64 atoms held, in a cell of 1.65 nm² by 30 Å, with a dipole correction. Its k-mesh is 2×2 shifted for structures and 2×2 shifted for energies, which are extrapolated from a Gaussian smearing of 0.2 eV. Each energy had a search for lower electronic states. rev-vdW-DF2's also tested for a magnet, and the other methods have spin only where it found one. In a bond or a structure the slab's atoms are marked (s) and the layer's (l), and z is from the slab's highest atom under the layer alone. Atoms count as bonded within 1.22 times the sum of their covalent radii plus 0.1 Å, and hollows of different stacking aren't told apart. Wavenumbers are with the slab held still, so by the reduced mass the stretch of a bond to one of its atoms is too low, by up to about half where that atom is much the lighter. The layer is held still too, so the stretch of a heavy atom's bond to one of its light atoms can be several times too low. The layer's copies are spectators, and whatever the equation names is added to them. Every structure has that same count, which stay whole on the slab but are arranged anew, and its energy is taken against the layer alone, as its own search arranged it, which needn't be the lowest way. What is added can squeeze the spectators into the rest of a small cell, which can cost more than on a wide face at this coverage. Only a metal atom that is added, bare or in a complex, may bond to spectators, and not if one of its ligands is their like. Any other bond to one counts as another species, and so as another step. Whether such a layer would form, or last at a process's temperature, isn't tested here.", "the_layer_alone_in_rev-vdW-DF2": {"copies_by_their_bonds": {"I to 1 Si": 8}}, "known_errors": ["Against 9 binding energies of H, O and small molecules on Ru, Rh and Ir, derived from measurements, the mean absolute error was 0.33 eV (29% of the mean size) in rev-vdW-DF2, 0.49 (43%) in r²SCAN+rVV10, 0.33 (29%) in optB88-vdW and 0.29 (25%) in RPBE. In rev-vdW-DF2, all of them were too strong. RPBE's error is mostly that of NH₃ and two alkanes, which it binds too weakly or not at all. In rev-vdW-DF2, 7 differences between them of over 0.2 eV (0.61 on average) were 25% off, and 100% had the right sign. So rev-vdW-DF2 missed our pass mark (0.2 eV and 25%, with differences under 50% off and 85% right in sign). Trends between faces are barely tested. No measured case had a halogen, a precursor or a large ligand, or was on Mo or a compound.", "In all 26 whole reactions that were checked against tabulated enthalpies (of metal halides, carbonyls and RuO₄), all four methods put the way from the gaseous precursor to the film too far uphill, by a mean 1.6 to 1.9 eV a molecule (47% to 57% of the mean size). Their spread doesn't show this error, and how it's shared among the steps is unknown.", "That check is of clean faces. Among spectators only two values were checked, water's binding among O on Ru and CO's barrier to burning among O on Rh (with 0.44 of a layer, against the measured 0.5), and the mean absolute error was 0.18 eV (20% of the mean size) in rev-vdW-DF2, 0.33 (37%) in r²SCAN+rVV10, 0.18 (21%) in optB88-vdW and 0.27 (30%) in RPBE. These are too few for a pass.", "A lower arrangement may exist. A fragment that is no step's reactant has seldom had such a start.", "Of 161 random states and tops on covered faces, a search twice as long from another seed found one lower by over 0.1 eV for 29 (18%), by 1.12 eV at most, and only a higher one for 25. It found one for 1 of the 2 that had none.", "In 14 random cases with no spin in the narrower cells, VASP's r²SCAN+rVV10 gave the saddles' heights over their two ends within 0.008 eV of this program's on average (1.0% of their mean size), and 0.04 eV at worst."], "search": "The learned potential PET-MAD relaxed 56 starts, and then 32 changes to the lowest. The starts brought the free molecule down onto the layer or into a hole in it, or took its poses from the clean face, so a lower form may lie behind a barrier. Another learned potential relaxed the lowest again. DFT relaxed 4 of the proposed structures.", "reaction": "MoH2Cp2(g) → MoH2Cp2*", "its_energy_eV": {"covered": {"rev-vdW-DF2": -0.85, "r²SCAN+rVV10": -1.1, "optB88-vdW": -0.88, "RPBE": 1.85, "range": "2.95 eV, 252% of their mean size (0.25 eV without RPBE)", "signs": "differ, but only by RPBE's"}, "clean": {"rev-vdW-DF2": -1.34, "r²SCAN+rVV10": -1.46, "optB88-vdW": -1.41, "RPBE": -0.1}}, "rise_from_the_clean_face_eV": {"rev-vdW-DF2": 0.49, "r²SCAN+rVV10": 0.36, "optB88-vdW": 0.53, "RPBE": 1.94, "range": "1.58 eV, 190% of their mean size (0.17 eV without RPBE)", "signs": "agree"}, "in_rev-vdW-DF2": {"bonded": "Mo to 1 Si", "bonded_on_the_clean_face": "Mo to 1 Si; H to 1 Si", "bonds_to_the_slab_Å": {"Mo1–Si(s)": [2.76]}, "own_bonds_Å": {"Mo1–C2": 2.33, "Mo1–C4": 2.27, "C2–C4": 1.43, "Mo1–C6": 2.3, "C4–C6": 1.43, "Mo1–C8": 2.31, "C6–C8": 1.42, "Mo1–C10": 2.33, "C2–C10": 1.42, "C8–C10": 1.44, "Mo1–C12": 2.33, "Mo1–C14": 2.34, "C12–C14": 1.42, "Mo1–C16": 2.31, "C14–C16": 1.42, "Mo1–C18": 2.31, "C16–C18": 1.43, "Mo1–C20": 2.32, "C12–C20": 1.43, "C18–C20": 1.43, "Mo1–H22": 1.7, "Mo1–H23": 1.7}, "bader_charge_e": 0.51, "bader_charges_e": {"Mo1": 1.25, "C2": -0.1, "C4": -0.15, "C6": -0.1, "C8": -0.12, "C10": -0.12, "C12": -0.12, "C14": -0.1, "C16": -0.13, "C18": -0.12, "C20": -0.12}, "work_function_eV": {"the_layer_alone": 5.38, "with_it": 3.97}, "wavenumbers_cm-1": "38 51 66 68 72 89 111 143 176 298 329 335 375 381 410 438 584 587 593 597 604 772 800 818 821 823 829 831 832 845 858 872 876 910 915 930 933 991 993 1007 1011 1044 1051 1053 1057 1115 1118 1237 1243 1353 1358 1360 1366 1403 1407 1415 1422 1826 1832 3067 3120 3126 3129 3134 3138 3144 3146 3151 3153", "to_the_nearest_spectators_Å": ["H3–I(l) 3.06", "H7–I(l) 3.22", "H15–I(l) 3.25"], "structure_Å": "Mo1 0.00 0.00 2.91; C2 2.28 0.41 3.07; H3 3.04 -0.24 2.64; C4 1.63 1.50 2.42; H5 1.82 1.85 1.41; C6 0.73 2.13 3.35; H7 0.12 3.01 3.16; C8 0.81 1.40 4.56; H9 0.24 1.60 5.46; C10 1.76 0.34 4.39; H11 2.03 -0.41 5.13; C12 -0.55 -1.99 3.98; H13 0.22 -2.66 4.35; C14 -1.12 -2.04 2.68; H15 -0.85 -2.77 1.92; C16 -2.06 -0.98 2.57; H17 -2.65 -0.74 1.69; C18 -2.10 -0.28 3.82; H19 -2.74 0.57 4.03; C20 -1.17 -0.91 4.69; H21 -0.96 -0.62 5.71; H22 0.85 -1.00 1.82; H23 -0.91 1.14 2.04; Si(s) -0.04 0.20 0.15; I(l) 3.20 -3.30 2.52; I(l) -2.99 3.56 2.56; I(l) -0.27 -5.91 2.53"}, "doubts": ["Some of these results are doubtful; see the notes after them."], "notes_on_the_results": {"doubts": ["MoH2Cp2*, with the layer, moves an atom of the slab by about 0.86 Å, so it doesn't simply lie on the face as that was cut.", "In rev-vdW-DF2 1 of 4 starts of MoH2Cp2* on the clean face didn't stay as they were. The lowest of those became MoHCp2* + H*, 0.60 eV below the given state, which may be short-lived."]}, "run_times": ["a search for a fragment's layers with the learned potential PET-MAD (132 atoms): 2,333 s on 16 vCPUs (AMD EPYC).", "anneals by molecular dynamics, and relaxations with a learned potential, and not DFT (120 atoms): 35 s on one shared H100.", "relaxations with a learned potential, and not DFT, 2 runs (120 to 143 atoms): 1 to 3 s each on one shared H100.", "rev-vdW-DF2 relaxation of a slab in our DFT code, 9 runs (120 to 143 atoms): 101 to 1,088 s each on 16 vCPUs (AMD EPYC, Intel Xeon).", "rev-vdW-DF2 single point on a slab in our DFT code, with a search for lower electronic states, 8 runs (120 to 143 atoms): 49 to 463 s each on 16 vCPUs (AMD EPYC, Intel Xeon).", "a search for a fragment's poses with the learned potential PET-MAD (135 atoms): 1,533 s on 16 vCPUs (AMD EPYC).", "a search for a fragment's poses among spectators with the learned potential PET-MAD (143 atoms): 1,836 s on 16 vCPUs (Intel Xeon).", "r²SCAN+rVV10 single point on a slab in our DFT code, with a search for lower electronic states, 4 runs (120 to 143 atoms): 141 to 554 s each on 16 vCPUs (AMD EPYC, Intel Xeon).", "optB88-vdW single point on a slab in our DFT code, with a search for lower electronic states, 4 runs (120 to 143 atoms): 50 to 84 s each on 16 vCPUs (AMD EPYC, Intel Xeon).", "RPBE single point on a slab in our DFT code, with a search for lower electronic states, 4 runs (120 to 143 atoms): 35 to 100 s each on 16 vCPUs (AMD EPYC, Intel Xeon).", "rev-vdW-DF2 force constants of an adsorbate by finite differences in our DFT code, 4 runs (143 atoms): 746 to 3,178 s each on 16 vCPUs (AMD EPYC, Intel Xeon).", "rev-vdW-DF2 relaxation with a molecule's height held in our DFT code, with the learned potential PET-MAD choosing the steps, 2 runs (143 atoms): 839 to 1,228 s each on 16 vCPUs (AMD EPYC, Intel Xeon)."]}